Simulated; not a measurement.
{"formula": "YNb2Ga2", "space_group": "I4/mmm", "property": "electric field gradients and quadrupole couplings", "method": {"name": "r²SCAN", "program": "dft", "known_error": "In our tests on 74 crystals, 83 quadrupole couplings of various elements lay typically 10% from the measured ones, and within 25% four times in five, though small ones can be far off."}, "notes": ["The gradients are for atoms at rest. Vzz is the tensor's principal value of largest size. A coupling is the size of eQVzz/h, for the isotope's tabulated quadrupole moment Q (Stone, IAEA, INDC(NDS)-0833, 2021)."], "caution": "Some of these results are doubtful; see the notes after them.", "structure": {"cell": {"a": 3.97, "c": 12.453}, "sites": [["Y", "2a", 0, 0, 0], ["Nb", "4d", 0, 0.5, 0.25], ["Ga", "4e", 0, 0, 0.4015]], "relaxed_in": "r²SCAN", "starting_structure": "a calculated one from the Alexandria database"}, "values": {"sites": {"Y": {"Vzz_1e21_V_per_m2": -1.46, "asymmetry": 0.0}, "Nb": {"Vzz_1e21_V_per_m2": -3.6, "asymmetry": 0.0, "isotope": "93Nb", "quadrupole_coupling_size_MHz": 27.9, "highest_NQR_line_MHz": 4.64}, "Ga": {"Vzz_1e21_V_per_m2": -3.1, "asymmetry": 0.0, "Vzz_axis": "along c (towards a neighbouring Ga)", "isotope": "69Ga", "quadrupole_coupling_size_MHz": 12.8, "highest_NQR_line_MHz": 6.41}}}, "ground_state": {"method": "r²SCAN", "program": "dft", "energy_above_hull_meV_per_atom": 85, "magnetic_order": "none"}, "notes_on_the_results": {"notes": ["By Löwdin's projections, Ga's p orbital along the axis of Vzz holds 0.84 electrons, and the two across it 0.83 each on average. These counts move charge from anions to cations, so they compare only between sites with like neighbours, and to about 0.03 electron. In our tests an imbalance of under 0.2 electron followed the gradient poorly.", "At Y and Nb, a coarser mesh of k-points may change the gradient by up to a quarter, or by 0.04 × 10²¹ V/m² where it is small."]}, "run_times": {"this_property": ["r²SCAN single point with electric field gradients, 2 runs (5 atoms): 15 s (1,944 k-points) and 22 s (3,969 k-points) on 4 vCPUs (AMD EPYC).", "r²SCAN single point (5 atoms, 972 k-points): 13 s on 4 vCPUs (AMD EPYC).", "Together these used 3.3 vCPU-minutes."]}}